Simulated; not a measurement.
{"formula": "Ca3CdCl8", "space_group": "R-3m", "property": "relaxed structure and formation energy", "method": {"name": "r²SCAN+rVV10", "program": "dft", "known_error": "On layered crystals in our tests, it missed measured formation enthalpies by 0.08 eV per atom and volumes by 1.9% on average. Its competing phases and elements may have used any of our builds. Put on one zero, their energies agreed within 0.13 meV per atom in nine of ten, but about one magnetic run in fifty ended in another state."}, "notes": ["A learned potential took the relaxation's first steps, and DFT finished it. No distortion of lower symmetry was looked for, except any that an order of spins or orbitals brings, so the crystal may be unstable against one.", "The hull is built from a list of measured and predicted phases of these elements, in the same method. Most of those were relaxed by a learned potential and then loosely by DFT, which in a few left the potential's cell as it was.", "A label such as Cl1 counts that element's sites, in the structure's order.", "The formation energy is relative to fcc Ca, hcp Cd and Cl₂ molecules.", "Our list of phases has no other structure of this formula, so none was compared.", "The gap of a halide in r²SCAN+rVV10 is typically 25 to 35% too narrow, by our tests."], "structure": {"cell": {"a": 8.059, "c": 17.075}, "sites": [["Ca", "9d", 0.5, 0, 0.5], ["Cd", "3b", 0, 0, 0.5], ["Cl", "6c", 0, 0, 0.2483], ["Cl", "18h", 0.1617, 0.8383, 0.5823]], "relaxed_in": "r²SCAN+rVV10", "before_relaxation": {"source": "a calculated one from the Alexandria database", "space_group": "R-3m", "cell": {"a": 8.155, "c": 18.96}, "sites": [["Ca", "9d", 0.5, 0, 0.5], ["Cd", "3b", 0, 0, 0.5], ["Cl", "6c", 0, 0, 0.2408], ["Cl", "18h", 0.1623, 0.8377, 0.5748]]}}, "values": {"formation_energy_eV_per_atom": -2.433, "energy_above_hull_meV_per_atom": 31, "cohesive_energy_eV_per_atom": 3.97, "band_gap_eV": 4.34, "gap_is_direct": true, "least_direct_gap_eV": 4.34, "density_g_per_cm3": 2.68, "volume_Å3_per_atom": 26.68, "magnetic_order": "none", "dimensions_of_bonding": 2, "is_polar": false, "nearest_neighbours_Å": {"Cd–Cl": 2.66, "Ca–Cl": 2.71}, "neighbours": {"Ca": "6 Cl (2 at 2.71 and 4 at 2.75 Å) [CaCl₆ octahedron, angles 82 to 98°]", "Cd": "6 Cl at 2.66 Å [CdCl₆ octahedron, angles 85 to 95°]", "Cl1": "3 Ca at 2.71 Å", "Cl2": "1 Cd at 2.66 Å and 2 Ca at 2.75 Å"}, "lowest_mixture_of_other_formulas": [{"formula": "CaCl2", "space_group": "Pbca", "share_of_atoms": 0.75, "formation_energy_eV_per_atom": -2.808, "structure_is_by_analogy": true}, {"formula": "CdCl2", "space_group": "R-3m", "share_of_atoms": 0.25, "formation_energy_eV_per_atom": -1.429, "structure_is_from": "the Materials Project"}], "energy_above_that_mixture_meV_per_atom": 31}, "notes_on_the_results": {"notes": ["Through its 6 Cl, Ca shares edges with 4 Ca and 2 Cd. Through its 6 Cl, Cd shares edges with 6 Ca.", "The strongest bonds, judged by their lengths, form layers, and the shortest contact between those is Cl–Cl at 3.67 Å.", "The CaCl₂ in the mixture lies 10 meV per atom below a measured form, which is in space group Pnnm (COD 1011280).", "No moments survive from a start with parallel spins.", "The band gap is direct, at Γ."]}, "run_times": {"relaxation_and_ground_state": ["The learned potential PET-MAD, first guess at the structure, which DFT may not use (12 atoms): 10 s on 4 vCPUs (AMD EPYC).", "r²SCAN+rVV10 single point (12 atoms, 3×3×3 k-mesh, spin-polarised): 20 s on 4 vCPUs (Intel Xeon).", "r²SCAN+rVV10 relaxation (12 atoms, 3×3×3 k-mesh, 7 steps): 27 s on 4 vCPUs (Intel Xeon).", "r²SCAN+rVV10 relaxation (12 atoms, 5×5×5 k-mesh, 2 steps): 7 s on 16 vCPUs (AMD EPYC).", "r²SCAN+rVV10 single point with band energies (12 atoms, 3×3×3 k-mesh, bands at 42 k-points): 12 s on 16 vCPUs (Intel Xeon).", "r²SCAN+rVV10 single point with band energies (12 atoms, 3×3×3 k-mesh, bands at 3 k-points): 13 s on 4 vCPUs (Intel Xeon).", "Together these used 9.7 vCPU-minutes."]}}